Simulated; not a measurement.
{"formula": "ThV2O6(SeO3)", "space_group": "Pbcm", "property": "relaxed structure and formation energy", "method": {"name": "r²SCAN", "program": "our DFT code", "known_error": "On oxides and halides in our tests, it missed measured formation enthalpies by 0.07 eV per atom and volumes by 1% on average. Its competing phases and elements may have used any of our builds. Put on one zero, their energies agreed within 0.13 meV per atom in nine of ten, but about one magnetic run in fifty ended in another state."}, "notes": ["A learned potential took the relaxation's first steps, and DFT finished it. No distortion of lower symmetry was looked for, except any that an order of spins or orbitals brings, so the crystal may be unstable against one.", "The values with spin–orbit coupling rest on a further run, with no atom moved. All the others leave it out. In our tests on ThN and ThTe, the coupling raised the formation energy by 0.01 eV per atom in our DFT code, but by 0.06 and 0.03 in VASP.", "The hull is built from a list of measured and predicted phases of these elements, in the same method. Most of those were relaxed by a learned potential and then loosely by DFT, which in a few left the potential's cell as it was.", "In our tests the cohesive energies of 22 transition metals missed by 0.4 eV per atom on average, and a compound carries its elements' errors in proportion.", "In our tests the cohesive energies of Th to Cm missed by up to 1 eV per atom.", "A label such as V1 counts that element's sites, in the structure's order.", "The formation energy is relative to fcc Th, bcc V, trigonal Se and O₂ molecules.", "Our list of phases has no other structure of this formula, so none was compared.", "Thorium has no stable isotope, so this crystal is radioactive.", "In our tests on thirteen oxides of pentavalent V, the gap in r²SCAN was from 13% narrower than the measured one to 30% wider, and more often wider."], "values": {"formation_energy_eV_per_atom": -2.527, "energy_above_hull_meV_per_atom": 6, "cohesive_energy_eV_per_atom": 5.86, "band_gap_eV": 2.55, "gap_is_direct": false, "least_direct_gap_eV": 2.57, "density_g_per_cm3": 5.18, "volume_Å3_per_atom": 13.73, "magnetic_order": "none", "formation_energy_with_spin_orbit_eV_per_atom": -2.527, "band_gap_with_spin_orbit_eV": 2.55, "least_direct_gap_with_spin_orbit_eV": 2.57, "dimensions_of_bonding": 3, "is_polar": false, "nearest_neighbours_Å": {"V–O": 1.65, "Se–O": 1.68, "Th–O": 2.35}, "neighbours": {"Th": "9 O at 2.35 to 2.58 Å", "V1 and V2": "5 O (2 at 1.65 and 3 at 1.89 to 1.99 Å, the nearest two 110 to 111° apart)", "Se": "3 O (1 at 1.68 and 2 at 1.74 Å) [SeO₃ trigonal pyramid]", "O1 and O5": "3 V at 1.89 to 1.99 Å", "O2, O3 and O7": "1 V at 1.65 Å and 1 Th at 2.41 to 2.51 Å", "O4": "1 Se at 1.68 Å and 1 Th at 2.35 Å", "O6": "1 Se at 1.74 Å and 2 Th at 2.47 and 2.58 Å"}, "shortest_distances_of_other_pairs_Å": {"V–V": 3.09}, "lowest_mixture_of_other_formulas": [{"formula": "ThV4O12", "space_group": "I4_1/acd", "share_of_atoms": 0.654, "formation_energy_eV_per_atom": -2.83, "structure_is_from": "the Materials Project"}, {"formula": "Th(SeO3)2", "space_group": "P2_1/c", "share_of_atoms": 0.346, "formation_energy_eV_per_atom": -1.972, "structure_is_from": "the Materials Project"}], "energy_above_that_mixture_meV_per_atom": 6}, "measured": ["Measured at 100 K: a = 6.839 Å, b = 14.481 Å and c = 7.149 Å (Eaton et al., Chemical Communications, 2014; COD 7112150). The relaxed volume is 0.8% larger. In the measured cell, the relaxed fractional coordinates put every atom within 0.04 Å of its measured place.", "Measured: volume 13.62 Å³/atom (100 K, diffraction)."], "structure": {"cell": {"a": 6.873, "b": 14.521, "c": 7.153}, "sites": [["Th", "4d", 0.1457, 0.0458, 0.25], ["V", "4c", 0.4396, 0.25, 0], ["V", "4d", 0.1971, 0.7704, 0.25], ["Se", "4d", 0.307, 0.456, 0.25], ["O", "4c", 0.7227, 0.25, 0], ["O", "4d", 0.0268, 0.6905, 0.25], ["O", "4d", 0.1007, 0.8746, 0.25], ["O", "4d", 0.4791, 0.0117, 0.25], ["O", "4d", 0.4861, 0.7777, 0.25], ["O", "8e", 0.1745, 0.5105, 0.0749], ["O", "8e", 0.3028, 0.1597, 0.0475]], "relaxed_in": "r²SCAN", "before_relaxation": {"source": "a measured one from the Crystallography Open Database", "space_group": "Pbcm", "cell": {"a": 6.839, "b": 14.481, "c": 7.149}, "sites": [["Th", "4d", 0.1443, 0.0446, 0.25], ["V", "4c", 0.4372, 0.25, 0], ["V", "4d", 0.1987, 0.7705, 0.25], ["Se", "4d", 0.3079, 0.4564, 0.25], ["O", "4c", 0.7218, 0.25, 0], ["O", "4d", 0.0289, 0.6899, 0.25], ["O", "4d", 0.098, 0.8745, 0.25], ["O", "4d", 0.4781, 0.0132, 0.25], ["O", "4d", 0.4881, 0.7798, 0.25], ["O", "8e", 0.1731, 0.5106, 0.075], ["O", "8e", 0.3008, 0.1598, 0.0487]]}}, "notes_on_the_results": {"notes": ["Through its 9 O, Th shares edges with 2 Th and 1 Se, and corners with 4 V and 3 Se. Through its 5 O, each V shares edges with 2 V, and corners with 2 Th and 2 V (V–O–V 140 to 146°). Through its 3 O, Se shares an edge with 1 Th, and corners with 3 Th.", "The relaxed crystal is itself among the listed phases, one from the Materials Project, and the Materials Project or the COD lists a sample in its space group.", "No moments survive from a start with parallel spins.", "The band gap is indirect, from the zone-boundary point k = (0.5, 0, 0) to a point near k = (0, 0, 0.26). The least direct gap lies at a point near k = (0.14, 0, 0.27). Here k is in the reciprocal axes of the conventional cell."]}, "run_times": {"relaxation_and_ground_state": ["The learned potential PET-OMat, first guess at the structure, which DFT may not use (52 atoms): 13 s on 4 vCPUs (AMD EPYC).", "Our DFT code, r²SCAN single point, 2 runs (52 atoms): 20 s (18 k-points, spin-polarised) and 20 s (60 k-points) on 16 vCPUs (AMD EPYC).", "Our DFT code, r²SCAN single point (52 atoms, 8 k-points): 20 s on 4 vCPUs (Intel Xeon).", "Our DFT code, r²SCAN relaxation (52 atoms, 18 k-points, 8 steps): 28 s on 16 vCPUs (AMD EPYC).", "Our DFT code, r²SCAN single point with band energies, 4 runs (52 atoms, 18 k-points): from 14 s (bands at 10 k-points) to 35 s (bands at 38 k-points) on 16 vCPUs (AMD EPYC), summing to 81 s.", "Our DFT code, r²SCAN+SOC single point with band energies (52 atoms, 8 k-points, bands at 14 k-points): 45 s on 16 vCPUs (AMD EPYC).", "Together these used 54 vCPU-minutes."]}}